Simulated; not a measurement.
{"formula": "Sr4BiTe2Br", "space_group": "I4/mmm", "property": "band gap", "method": {"name": "HSE06, without phonons or spin–orbit coupling, but for the values that name the coupling", "program": "dft", "known_error": "In our tests on 56 compounds of Tl, Pb or Bi, HSE06 without spin–orbit coupling missed the measured gap by 0.5 eV on average, and was usually too wide."}, "notes": ["The change that spin–orbit coupling makes to the gap is from HSE06 made self-consistent with it.", "In our tests on 16 gaps under 4 eV, HSE06 with the coupling was 0.2 eV narrower than measured on average, and it can be 1 eV narrower in an ionic crystal.", "Coordinates of k are in the reciprocal axes of the conventional cell."], "values": {"band_gap_eV": 1.57, "gap_type": "indirect, but nearly direct", "valence_top_at": "zone-boundary point k = (0, 0, 1)", "conduction_bottom_at": "Γ", "least_direct_gap_eV": 1.59, "least_direct_gap_at": "zone-boundary point k = (0, 0, 1)", "band_gap_with_spin_orbit_eV": 1.12, "least_direct_gap_with_spin_orbit_eV": 1.14}, "structure": {"cell": {"a": 6.631, "c": 13.382}, "sites": [["Sr", "4c", 0, 0.5, 0], ["Sr", "4e", 0, 0, 0.2432], ["Bi", "2a", 0, 0, 0], ["Te", "4d", 0, 0.5, 0.25], ["Br", "2b", 0, 0, 0.5]], "relaxed_in": "r²SCAN+rVV10", "starting_structure": "a calculated one from the Alexandria database"}, "ground_state": {"method": "r²SCAN+rVV10", "program": "dft", "energy_above_hull_meV_per_atom": 20, "band_gap_eV": 1.26, "band_gap_with_spin_orbit_eV": 0.85, "magnetic_order": "none"}, "run_times": {"this_property": ["HSE06 single point with band energies (8 atoms, 75 k-points, bands at 2 k-points): 13 s on 16 vCPUs (AMD EPYC).", "HSE06 single point (8 atoms, 16 k-points): 10 s on 16 vCPUs (Intel Xeon).", "HSE06+SOC single point (8 atoms, 16 k-points): 54 s on 16 vCPUs (Intel Xeon).", "Together these used 21 vCPU-minutes."]}}